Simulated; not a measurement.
{"formula": "NaBiSn2S4", "space_group": "Fmm2", "property": "Bader charges", "method": {"name": "r²SCAN, with Bader's analysis of the density", "program": "our DFT code", "known_error": "In our tests on over 100 crystals, our DFT code's and VASP's mean charges of an element differed by 0.01 e in the median, and by about 0.3 e at most, in perchlorates, where our DFT code's match a calculation with all the electrons."}, "notes": ["A Bader charge is not an oxidation state: in a salt it's usually smaller, and in an alloy it also counts how the atoms share the space.", "Our own script averages the atoms' charges, and gives any maximum of the density on a bond between two like atoms of a non-metal or metalloid to those atoms.", "Electrons between the atoms, as in an electride, count as an atom's unless the density has a maximum there.", "The values leave out spin–orbit coupling."], "caution": "The crystal's structure or ground state is in some doubt; see the notes after the results.", "values": {"mean_charges_e": {"Na": 0.87, "Bi": 1.32, "Sn": 1.05, "S": -1.07}, "mean_basin_volumes_Å3": {"Na": 9.6, "Bi": 23.1, "Sn": 22.8, "S": 29.7}}, "structure": {"cell": {"a": 8.14, "b": 11.645, "c": 8.323}, "sites": [["Na", "4a", 0, 0, 0], ["Bi", "4a", 0, 0, 0.4775], ["Sn", "8b", 0.25, 0.25, 0.2456], ["S", "8c", 0, 0.2419, 0.5262], ["S", "8d", 0.2382, 0, 0.2627]], "relaxed_in": "r²SCAN", "starting_structure": "a calculated one from the Alexandria database"}, "ground_state": {"method": "r²SCAN", "program": "our DFT code", "energy_above_hull_meV_per_atom": 56, "magnetic_order": "none"}, "notes_on_the_results": {"notes": ["The remaining notes are on the crystal's structure and ground state.", "The ground state's bands, in r²SCAN, touch or overlap only slightly, and that functional can close a real gap.", "Spin–orbit coupling takes the ground state's density of states at the Fermi level from 0.02 to 0.06 per eV per atom."]}, "run_times": {"this_property": ["Our DFT code, r²SCAN single point with Bader charges (8 atoms, 200 k-points): 23 s on 4 vCPUs (Intel Xeon)."]}}